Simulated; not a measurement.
{"material": "amorphous Ge₂₇Sb₁₀Se₃₄Te₂₉", "nominal_atomic_percent": {"Ge": 27.0, "Sb": 10.0, "Se": 34.0, "Te": 29.0}, "how_its_cells_were_made": "A learned potential (a NEP) cooled 6 melts of about 100 atoms (starting temperature 1200 K) at 0.7 K/ps, under 0.3 GPa, and another, PET-MAD, annealed them. VASP, in r²SCAN+rVV10 without spin, then relaxed each glass's atoms and volume at 0 K. The melts were cooled under a load, which was chosen to bring six trial glasses near their measured densities. So fast a quench leaves more disorder than a real glass has, and the composition may really crystallise or unmix.", "cell": "Number 1 of 6. One cell's values scatter about the glass's.", "atoms_in_the_cell": {"Ge": 27, "Sb": 10, "Se": 34, "Te": 29}, "structure": {"method": "A learned potential's quench, last relaxed in r²SCAN+rVV10 by our DFT code.", "cubic_cell_side_angstrom": 14.674, "positions_angstrom": {"Ge": [[1.96, 9.87, 2.03], [11.11, 13.29, 2.66], [4.67, 12.59, 0.41], [0.52, 6.3, 6.38], [8.12, 7.77, 6.59], [1.76, 0.21, 10.07], [3.92, 1.27, 1.99], [0.9, 10.32, 5.89], [12.41, 0.05, 14.11], [4.79, 0.01, 11.84], [4.52, 7.61, 10.92], [13.03, 3.22, 13.57], [7.01, 8.12, 3.38], [9.83, 2.84, 8.61], [4.03, 0.07, 7.56], [5.79, 4.5, 3.7], [9.81, 8.38, 13.59], [1.49, 9.2, 13.35], [0.29, 6.76, 0.09], [13.62, 6.3, 3.37], [6.2, 2.54, 9.58], [4.99, 5.73, 7.81], [10.1, 0.06, 5.85], [8.72, 11.38, 6.38], [1.67, 5.33, 9.68], [5.69, 9.27, 0.05], [10.65, 11.53, 12.44]], "Sb": [[0.67, 10.27, 9.46], [8.34, 9.28, 9.61], [7.96, 12.16, 2.82], [7.09, 1.95, 0.06], [1.6, 14.08, 4.58], [7.81, 5.83, 0.38], [13.48, 13.07, 7.3], [14.24, 3.05, 3.83], [11.26, 4.75, 5.68], [12.9, 4.26, 9.79]], "Se": [[10.92, 13.88, 12.46], [13.4, 10.45, 6.91], [12.02, 4.85, 12.21], [4.34, 2.21, 11.03], [13.6, 7.94, 1.71], [10.33, 11.25, 3.57], [14.25, 7.89, 12.8], [9.43, 2.32, 6.27], [1.6, 8.25, 5.11], [0.7, 11.68, 3.89], [9.26, 14.0, 1.41], [2.92, 5.86, 11.56], [1.8, 0.84, 7.68], [1.84, 0.11, 2.05], [1.06, 5.22, 3.66], [6.29, 11.49, 13.79], [5.79, 1.68, 7.38], [2.31, 11.2, 7.6], [11.93, 0.14, 4.31], [12.28, 4.43, 2.73], [12.31, 10.37, 11.07], [2.58, 7.63, 0.14], [11.4, 2.06, 0.25], [12.78, 7.08, 5.48], [10.35, 6.57, 0.35], [13.44, 3.28, 6.3], [4.12, 11.12, 2.2], [5.71, 14.34, 1.76], [7.73, 9.28, 1.47], [1.04, 11.07, 0.01], [0.57, 3.32, 10.4], [8.37, 1.69, 10.17], [11.84, 1.89, 9.48], [10.66, 10.41, 14.53]], "Te": [[14.25, 13.09, 10.03], [10.74, 13.31, 7.97], [3.96, 2.66, 4.17], [10.97, 8.2, 11.16], [4.22, 13.3, 5.36], [8.0, 3.68, 2.59], [6.76, 5.04, 6.04], [14.41, 1.13, 12.85], [6.5, 5.13, 9.84], [6.74, 11.4, 8.23], [4.32, 8.14, 8.28], [7.21, 14.58, 12.57], [4.88, 6.68, 2.67], [8.03, 3.95, 12.99], [9.35, 7.28, 4.23], [7.32, 8.02, 12.76], [2.95, 10.01, 11.33], [2.86, 4.31, 7.57], [13.19, 12.98, 1.18], [4.39, 2.83, 14.65], [2.93, 13.68, 13.42], [6.47, 9.77, 5.35], [10.26, 9.27, 7.55], [14.63, 7.21, 8.97], [0.48, 4.17, 0.06], [4.06, 13.2, 9.73], [8.58, 11.75, 10.84], [7.72, 13.98, 5.12], [10.13, 5.46, 8.29]]}}, "density": {"method": "The volume that VASP's r²SCAN+rVV10 gave after the learned potential's quench.", "known_error": "It was about 4% under the measured density in 32 chalcogenide glasses and films.", "g_per_cm3": 5.03}, "thermal_conductivity": {"method": "Calculated by the harmonic theory of Allen and Feldman, in r²SCAN+rVV10 without spin, by our plane-wave PAW DFT code. That relaxed the cell's atoms again at its volume, to 0.003 eV/Å, and found its force constants by perturbation theory, at 300 eV and Γ. They were interpolated to 4×4×4 wavevectors, with the long-ranged forces of the Born charges. A mode's diffusivity sums its couplings to the others by the heat flux, and we gave that sum's delta function a Gaussian's standard deviation of 0.34 meV, which is four spacings of the lower half of the modes. The modes have Bose–Einstein statistics, and the structure is frozen at every temperature. Anharmonicity, the long free paths of sound waves, any electrons' heat and a film's interfaces are left out.", "known_error": "It usually reads low, and it failed its check on changes. For about 35 chalcogenide glasses and films at room temperature, it gave a median of about 0.75 of the measured value, and 0.6 to 1.15 for eight in ten. Most bulk selenides read about 0.7, as did Ge₂Sb₂Te₅, the best-measured film, while one laboratory's films and two Te-rich glasses mostly read high. It followed the changes among bulk Ge–Ga–Se glasses, but among like tellurides it did worse than assuming none. Other temperatures are unchecked, and many such glasses soften or crystallise below 600 K.", "at_300_k_w_per_m_k": 0.146, "along_x_y_and_z_at_300_k_w_per_m_k": [0.117, 0.158, 0.163], "by_temperature_w_per_m_k": {"100 K": 0.135, "150 K": 0.141, "200 K": 0.144, "250 K": 0.145, "300 K": 0.146, "400 K": 0.147, "500 K": 0.147, "600 K": 0.147}}, "dielectric_response": {"method": "Perturbation theory in r²SCAN+rVV10 by our DFT code, on one shifted k-point, with the ions' part from the harmonic modes at Γ. One soft mode can dominate that part in a cell.", "known_error": "These weren't checked against measurements, and defect levels in a quenched cell's gap can inflate them. In 99 chalcogenide cells the electronic constant was a median 6% above that of a method in VASP, and the static one 9%. In this cell, the program warned that the k-points may be too few for this response.", "electronic_dielectric_constant": 11.0, "static_dielectric_constant": 19.0, "mean_born_charges_e": {"Ge": 2.38, "Sb": 3.02, "Se": -1.64, "Te": -1.33}}, "run_times": ["r²SCAN+rVV10 relaxation, perturbation theory with a field and Allen–Feldman sums in our DFT code (100 atoms): 1,273 s on 16 vCPUs (AMD EPYC)."]}